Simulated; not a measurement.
{"formula": "Fr4Ca3Cl10", "space_group": "I4/mmm", "property": "spin–orbit splittings at the band edges", "method": {"name": "r²SCAN with spin–orbit coupling", "program": "dft", "known_error": "In our tests on 11 semiconductors with no atom heavier than tellurium, r²SCAN's split-off energies were typically 5% under the measured ones (in Carrier and Wei, arXiv:cond-mat/0403409), while its gaps are usually too narrow, and its spin splittings have had only one test against measurement (Sakano et al., arXiv:1205.3005)."}, "notes": ["The bands, and so the gap, were made self-consistent with spin–orbit coupling, with no atom moved.", "The crystal has an inversion, which with time reversal keeps every level twofold, so no band's spins are split.", "Coordinates of k are in the reciprocal axes of the conventional cell.", "The remaining notes are on the crystal's structure and ground state.", "Nearly all the compounds of Fr from which the hull is built are copies of like elements' compounds, so a missing competing phase is likelier than usual.", "The gap of a halide in r²SCAN+rVV10 is typically 25 to 35% too narrow, by our tests."], "values": {"r²SCAN_gap_without_the_coupling_eV": 5.71, "r²SCAN_gap_with_the_coupling_eV": 5.7, "valence_top_at": "zone-boundary point k = (0.5, 0.5, 0)", "conduction_bottom_at": "Γ", "valence_spin_splitting_meV": 0, "valence_spin_splitting_coefficient_α_eV_Å": 0, "conduction_spin_splitting_meV": 0, "conduction_spin_splitting_coefficient_α_eV_Å": 0}, "structure": {"cell": {"a": 5.377, "c": 38.909}, "sites": [["Fr", "4e", 0, 0, 0.2983], ["Fr", "4e", 0, 0, 0.4316], ["Ca", "2a", 0, 0, 0], ["Ca", "4e", 0, 0, 0.1393], ["Cl", "4c", 0, 0.5, 0], ["Cl", "4e", 0, 0, 0.0694], ["Cl", "4e", 0, 0, 0.2086], ["Cl", "8g", 0, 0.5, 0.1372]], "relaxed_in": "r²SCAN+rVV10", "starting_structure": "a guess, made by putting other elements into another crystal's structure, with its cell estimated from like compounds, by learned potentials and a fit to DFT's volumes"}, "ground_state": {"method": "r²SCAN+rVV10", "program": "dft", "energy_above_hull_meV_per_atom": 2, "magnetic_order": "none"}, "notes_on_the_results": {"notes": ["Without the coupling, neither edge is a threefold level that lies clear of the other bands, so no split-off energy is given."]}, "run_times": {"this_property": ["r²SCAN single point, 2 runs (17 atoms): 11 s (25 k-points) and 26 s (81 k-points) on 4 vCPUs (Intel Xeon).", "r²SCAN single point with band energies, 2 runs (17 atoms, 25 k-points): 13 s (bands at 21 k-points) and 14 s (bands at 30 k-points) on 16 vCPUs (Intel Xeon).", "r²SCAN+SOC single point with band energies (17 atoms, 25 k-points, with a search for the band edges over many further k-points): 11 min on 16 vCPUs (Intel Xeon).", "Together these used 3.0 vCPU-hours."]}}